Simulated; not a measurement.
{"material": "amorphous Si₃₉Ge₃₁Te₃₀", "family": "selector and phase-change alloys", "design": {"base": "Ge", "second": "Si", "second_percent": 39, "third": "Te", "third_percent": 30, "fourth": null, "fourth_percent": 0}, "nominal_atomic_percent": {"Ge": 31.0, "Si": 39.0, "Te": 30.0}, "method": "One cell of this glass, which learned potentials quenched from the melt and DFT then relaxed. One cell's values scatter about the glass's. The melts were cooled under a load, which was chosen to bring six trial glasses near their measured densities. So fast a quench leaves more disorder than a real glass has, and the composition may really crystallise or unmix. VASP then calculated the cells in r²SCAN+rVV10 at one k-point, without spin. A cell counts as relaxed if no force is over 0.15 eV/Å. A learned potential proposes how the ions follow a strain or a field, and directions in which it slides are pinned. That can leave one cell's modulus a fifth too high. The moduli are Voigt's averages, an upper bound. Neighbours are counted within 0.4 Å of the sum of their covalent radii but not across four-membered rings, and their means are over the atoms. The mean bond length averages each kind of bond's median. The formation energy is from the elements' crystals and molecules, whose runs had their own cutoff and k-meshes, with no correction. The electrons' responses are plain r²SCAN's. The spectrum is of independent electrons on a finer mesh, with the empty bands raised by HSE06's shift. Tauc's line is fitted where α is 100,000 to 400,000 per cm. The index is at 1550 nm, from that spectrum alone. The index leaves out the defects' absorption, below the Tauc gap or under 0.25 eV in r²SCAN. A nearly gapless cell's index can be a fifth from the others'.", "check_against_measurements": {"summary": "Against measurements on chalcogenide films and glasses, this method's mean error, and its root-mean-square error in a change, were: density 3% low and 4% (32 cases, and 1 with no value); Young's modulus 14% low and 20% (32 cases); index 7% high and 11% (18 cases); dielectric constant κ 4% high and 24% (8 cases, and 2 with no value); Tauc gap 22% low and 29% (27 cases). Over amorphous materials of all sorts, they were 1% high and 2% for 50 bond lengths, and 1% high and 13% for 53 coordination numbers. Between like materials the Tauc gap did no better than predicting no change. There were too few cases to judge dielectric constant κ. No formation energy or thermal conductivity was compared.", "properties": {"density": {"bar": "met", "least_change_taken_as_resolved": "10%"}, "Young's modulus": {"bar": "missed, with an error in a change of 20%, against a bar of 13% and 44% for predicting no change", "least_change_taken_as_resolved": "22%"}, "refractive index": {"bar": "missed, with an error in a change of 11%, against a bar of 3.5% and 22% for predicting no change", "least_change_taken_as_resolved": "13%"}, "mean bond length": {"bar": "missed, with an error in a change of 2.7% among films, against a bar of 2% and 22% for predicting no change", "least_change_taken_as_resolved": "4%"}, "mean coordination number": {"bar": "missed, with an error in a change of 13% (15% among films), against a bar of 10% and 69% for predicting no change", "least_change_taken_as_resolved": "17%"}}, "failed": {"Tauc gap, between like materials": "an error in a change of 29%, against a bar of 9% and 24% for predicting no change"}}, "atoms_in_the_cell": {"Ge": 31, "Si": 39, "Te": 30}, "density_g_per_cm3": 4.426, "youngs_modulus_gpa": 56.559, "mean_coordination": 3.38, "mean_bond_length_angstrom": 2.491, "formation_energy_ev_per_atom": 0.112, "bulk_modulus_gpa": 36.14, "shear_modulus_gpa": 22.822, "failures": [], "structure_from_the_learned_potential": {"cubic_cell_side_angstrom": 13.942, "positions_angstrom": {"Ge": [[2.767, 1.011, 9.637], [13.143, 0.857, 4.04], [11.842, 11.191, 2.281], [13.055, 6.107, 7.887], [9.132, 6.613, 8.848], [9.967, 10.877, 7.287], [7.576, 13.446, 8.889], [4.3, 4.329, 7.951], [4.409, 3.48, 12.936], [10.907, 0.591, 0.848], [3.166, 6.298, 6.841], [2.315, 2.602, 6.009], [8.182, 11.71, 2.096], [2.398, 8.434, 0.581], [12.355, 3.484, 11.02], [1.589, 0.684, 11.896], [12.038, 12.51, 4.382], [7.749, 13.243, 12.709], [1.557, 4.422, 2.368], [10.181, 9.132, 5.576], [11.701, 8.793, 11.076], [11.147, 9.019, 3.266], [0.94, 9.967, 3.807], [2.703, 13.126, 3.602], [10.956, 12.916, 10.717], [0.878, 6.28, 5.951], [4.055, 1.68, 0.64], [10.048, 2.764, 10.011], [2.833, 7.936, 8.621], [13.456, 0.989, 1.594], [0.828, 4.152, 4.732]], "Si": [[3.131, 10.788, 3.956], [5.867, 0.665, 1.722], [2.221, 3.076, 8.443], [6.525, 11.026, 5.878], [7.645, 9.42, 2.703], [0.857, 7.602, 3.939], [10.095, 12.731, 5.737], [2.759, 13.702, 13.94], [0.491, 9.675, 13.858], [9.735, 0.487, 9.272], [1.2, 13.195, 1.638], [9.656, 11.763, 12.465], [5.406, 4.693, 2.772], [4.616, 7.526, 5.325], [6.243, 13.467, 10.856], [5.599, 8.638, 1.865], [7.718, 2.051, 1.458], [3.68, 10.637, 12.2], [4.554, 6.871, 3.057], [3.858, 8.333, 12.614], [3.78, 10.11, 1.765], [6.448, 12.624, 0.673], [4.193, 2.369, 4.533], [0.046, 3.275, 0.87], [2.302, 6.753, 2.299], [4.73, 11.707, 10.414], [8.47, 13.171, 4.061], [4.84, 0.273, 3.79], [10.226, 12.134, 0.82], [4.259, 11.818, 0.197], [4.461, 9.872, 5.683], [0.197, 11.058, 1.766], [6.442, 13.266, 5.178], [3.337, 6.992, 10.74], [3.593, 3.216, 2.419], [8.872, 1.337, 13.478], [7.64, 11.22, 7.942], [7.844, 9.288, 5.002], [3.857, 9.92, 7.926]], "Te": [[12.34, 3.241, 4.753], [7.273, 4.508, 1.082], [3.061, 12.284, 8.577], [6.198, 7.921, 13.441], [6.08, 9.72, 9.394], [13.623, 3.134, 8.441], [9.512, 1.454, 3.207], [12.362, 8.364, 13.64], [11.138, 6.148, 10.59], [6.245, 3.772, 4.975], [11.977, 11.283, 8.962], [10.654, 6.748, 6.514], [11.853, 4.176, 0.168], [9.316, 7.792, 1.855], [12.576, 6.864, 3.059], [8.844, 4.047, 8.111], [7.011, 7.152, 6.039], [1.27, 0.204, 5.663], [6.366, 0.933, 7.118], [0.94, 6.17, 11.069], [13.548, 10.892, 5.818], [9.11, 9.513, 11.565], [10.837, 0.813, 7.034], [1.598, 3.335, 12.619], [1.186, 11.033, 11.808], [5.243, 5.507, 10.167], [0.285, 8.319, 9.209], [5.078, 1.836, 10.709], [12.773, 0.534, 11.925], [8.452, 3.281, 11.983]]}}, "structure_relaxed_by_dft": {"cubic_cell_side_angstrom": 13.911, "positions_angstrom": {"Ge": [[2.78, 0.974, 9.607], [13.081, 0.859, 4.113], [11.833, 11.153, 2.283], [13.078, 6.12, 7.938], [9.122, 6.607, 8.822], [9.926, 10.835, 7.274], [7.563, 13.417, 8.899], [4.278, 4.316, 7.941], [4.351, 3.516, 12.906], [10.89, 0.668, 0.874], [3.152, 6.259, 6.8], [2.307, 2.626, 6.064], [8.21, 11.68, 2.072], [2.418, 8.391, 0.555], [12.422, 3.423, 10.992], [1.599, 0.605, 11.844], [12.017, 12.464, 4.391], [7.748, 13.224, 12.676], [1.556, 4.396, 2.39], [10.204, 9.062, 5.589], [11.687, 8.734, 10.88], [11.147, 8.982, 3.278], [0.958, 9.914, 3.773], [2.687, 13.101, 3.61], [10.963, 12.865, 10.686], [0.833, 6.321, 5.952], [3.999, 1.671, 0.611], [10.115, 2.767, 9.993], [2.775, 7.875, 8.603], [13.407, 1.016, 1.68], [0.817, 4.167, 4.759]], "Si": [[3.138, 10.765, 3.947], [5.806, 0.66, 1.723], [2.173, 3.103, 8.503], [6.512, 10.979, 5.871], [7.65, 9.399, 2.691], [0.872, 7.566, 3.905], [10.061, 12.683, 5.712], [2.725, 13.643, 0.002], [0.514, 9.642, 13.796], [9.724, 0.483, 9.279], [1.174, 13.166, 1.66], [9.659, 11.747, 12.435], [5.387, 4.671, 2.749], [4.601, 7.473, 5.287], [6.201, 13.502, 10.861], [5.603, 8.646, 1.853], [7.64, 2.048, 1.448], [3.681, 10.616, 12.146], [4.567, 6.851, 3.019], [3.884, 8.318, 12.555], [3.783, 10.104, 1.751], [6.442, 12.592, 0.67], [4.177, 2.358, 4.562], [0.019, 3.279, 0.876], [2.318, 6.714, 2.277], [4.716, 11.735, 10.37], [8.462, 13.138, 4.028], [4.816, 0.273, 3.808], [10.262, 12.149, 0.808], [4.258, 11.8, 0.175], [4.472, 9.813, 5.666], [0.218, 11.014, 1.747], [6.444, 13.221, 5.167], [3.282, 6.953, 10.736], [3.582, 3.174, 2.437], [8.838, 1.351, 13.456], [7.603, 11.197, 7.943], [7.861, 9.268, 4.986], [3.874, 9.844, 7.9]], "Te": [[12.278, 3.276, 4.754], [7.25, 4.517, 1.048], [3.076, 12.243, 8.485], [6.268, 8.016, 13.387], [6.056, 9.684, 9.394], [13.51, 3.002, 8.487], [9.447, 1.496, 3.213], [12.241, 8.536, 13.483], [11.086, 6.092, 10.618], [6.267, 3.742, 4.947], [12.007, 11.284, 8.854], [10.67, 6.652, 6.485], [11.707, 4.091, 0.32], [9.316, 7.754, 1.859], [12.572, 6.849, 2.966], [8.795, 4.016, 8.112], [7.009, 7.114, 5.996], [1.281, 0.213, 5.688], [6.344, 0.921, 7.118], [0.888, 6.258, 11.204], [13.534, 10.839, 5.818], [9.11, 9.495, 11.52], [10.695, 0.864, 6.995], [1.512, 3.275, 12.531], [1.199, 10.992, 11.74], [5.268, 5.536, 10.171], [0.218, 8.453, 9.027], [5.086, 1.914, 10.66], [12.781, 0.438, 11.982], [8.469, 3.298, 11.952]]}}, "run_times": ["melt and quench on a learned NEP in LAMMPS, and an anneal on PET-MAD-S 1.6, 6 runs (100 atoms): 1,084 to 1,669 s each on 4 vCPUs (AMD EPYC).", "r²SCAN+rVV10 relaxation in VASP, 6 runs (100 atoms): 449 to 888 s each on 16 vCPUs (AMD EPYC, Intel Xeon).", "r²SCAN response to a field in VASP, 4 runs (100 atoms): 2,193 to 2,704 s each on 16 vCPUs (AMD EPYC).", "r²SCAN+rVV10 force constants in VASP, 4 runs (100 atoms): 330 to 732 s each on 16 vCPUs (AMD EPYC, Intel Xeon).", "r²SCAN+rVV10 elastic constants in VASP, 6 runs (100 atoms): 558 to 987 s each on 16 vCPUs (AMD EPYC, Intel Xeon).", "HSE06 levels in VASP, 4 runs (100 atoms): 73 to 186 s each on 16 vCPUs (AMD EPYC, Intel Xeon).", "r²SCAN optical spectrum in VASP, 4 runs (100 atoms): 384 to 585 s each on 16 vCPUs (AMD EPYC)."]}